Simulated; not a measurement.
{"formula": "ZrSnF6", "space_group": "Fm-3m", "property": "band gap", "method": {"name": "HSE06, without phonons or spin–orbit coupling, but for the values that name the coupling", "program": "dft", "known_error": "In our tests on ten ionic halides to which it gave 4 to 6 eV, HSE06 was 1.1 to 2.6 eV narrower than the measured band gap."}, "notes": ["The change that spin–orbit coupling makes to the gap is from HSE06 made self-consistent with it."], "caution": "The crystal's structure or ground state is in some doubt; see the notes after the results.", "structure": {"cell": {"a": 8.829}, "sites": [["Zr", "4a", 0, 0, 0], ["Sn", "4b", 0.5, 0.5, 0.5], ["F", "24e", 0.2285, 0, 0]], "relaxed_in": "r²SCAN", "starting_structure": "a calculated one from the Open Quantum Materials Database"}, "values": {"band_gap_eV": 5.57, "gap_type": "direct", "valence_top_at": "L", "conduction_bottom_at": "L", "least_direct_gap_eV": 5.57, "band_gap_with_spin_orbit_eV": 5.5, "least_direct_gap_with_spin_orbit_eV": 5.5}, "ground_state": {"method": "r²SCAN", "program": "dft", "energy_above_hull_meV_per_atom": 82, "band_gap_eV": 4.64, "band_gap_with_spin_orbit_eV": 4.58, "magnetic_order": "none"}, "notes_on_the_results": {"notes": ["The remaining notes are on the crystal's structure and ground state.", "The crystal lies 82 meV per atom above another structure of this formula, a measured one (COD 1567866) in space group P2/c."]}, "run_times": {"this_property": ["HSE06 single point with band energies (8 atoms, 3×3×3 k-mesh, bands at 1 k-point): 11 s on 16 vCPUs (AMD EPYC).", "HSE06+SOC single point with band energies (8 atoms, 3×3×3 k-mesh, bands at 1 k-point): 31 s on 16 vCPUs (AMD EPYC).", "Together these used 11 vCPU-minutes."]}}